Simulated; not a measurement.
{"formula": "Zr2Cu4As5", "space_group": "I4/mmm", "property": "optical response and colour of a metal", "method": {"name": "r²SCAN", "program": "dft", "known_error": "In our tests on 21 metals, its reflectance near 633 nm missed the measured one by 4 percentage points in the median, but by 19 to 28 in copper, TiN and AuAl₂, and in an earlier test by 38 in VN."}, "notes": ["The spectrum is that of independent particles, without local fields or spin–orbit coupling. The free electrons' damping isn't calculated, but taken as 0.1 eV. The transitions between bands are smeared by 0.1 eV, and their lifetimes, which would smooth peaks and dips, are left out.", "A reflectance is a flat surface's at normal incidence, and the colour is that of its mirror reflection in daylight. They and ε are means over polarisations. The film is free-standing and has that mean ε, and the sunlight is AM1.5G. The sphere is far smaller than the wavelength, and a value for a range is a mean over photon energy.", "r²SCAN puts the filled d bands of Cu too high, so any transitions from them begin too low, in a true metal by some tenths of an eV.", "The lowest plasmon is taken as the first energy at which ε₁ rises through zero with an ε₂ under 2, or under 5 if that zero is sharp. The strongest peak of energy loss can lie far higher. Over 8 eV ε₁ often grazes zero, so the plasmon can be many eV wide, and another zero could have counted. Its energy hasn't been tested against measurement."], "values": {"unscreened_plasma_energy_of_free_electrons_eV": 3.7, "least_unscreened_plasma_energy_over_polarisations_eV": 1.74, "polarisation_of_plasmon_and_onset": "across c", "lowest_plasmon_eV": 18.2, "interband_onset_eV": null, "reflectance_percent": {"450 nm": 49, "550 nm": 53, "633 nm": 56, "650 nm": 57}, "permittivity_at_633_nm": {"ε1": -2.1, "ε2": 21}, "interband_ε2": {"0.5 eV": 51, "0.75 eV": 47, "1 eV": 42, "1.25 eV": 31, "1.5 eV": 29, "2 eV": 20, "3 eV": 13, "5 eV": 11}, "plasmonic_quality_−ε1/ε2_at_633_nm": 0.1, "colour_CIELAB": {"L*": 78, "a*": 0, "b*": 5, "C*": 5}, "sunlight_absorbed_by_an_opaque_piece_percent": 41, "daylight_through_a_10_nm_film_percent": 24, "width_of_hyperbolic_range_eV": 0.0, "absorption_of_a_small_sphere_in_water_um2_per_um3": {"400 to 700 nm": 16, "700 to 1350 nm": 4.6}, "mean_interband_ε2_from_800_to_2500_nm": 39}, "structure": {"cell": {"a": 3.804, "c": 24.973}, "sites": [["Zr", "4e", 0, 0, 0.1661], ["Cu", "8g", 0, 0.5, 0.0621], ["As", "2a", 0, 0, 0], ["As", "4d", 0, 0.5, 0.25], ["As", "4e", 0, 0, 0.3733]], "relaxed_in": "r²SCAN", "starting_structure": "a calculated one, made by putting other elements into a structure from the Materials Project or the Crystallography Open Database and relaxing it with the learned potential PET-OMat"}, "ground_state": {"method": "r²SCAN", "program": "dft", "energy_above_hull_meV_per_atom": 36, "magnetic_order": "none"}, "notes_on_the_results": {"notes": ["The free electrons' plasma energy is 3.70 eV (4.4 across c and 1.7 along c). The plasmon is given for light polarised across c, where the crystal conducts best. That polarisation's ε₁ first rises through zero at 2.84 eV, but with an ε₂ of 14 that is too damped to count as a plasmon. The lowest zero that is sharp, or has little loss, is the plasmon at 18.20 eV.", "For light polarised across c, the ε₂ of the transitions between bands is already over 1 at 0.3 eV, the lowest energy that is looked at, so no onset is given. A clear window, in which it stays under 1 just above the plasmon, is looked for only where the plasmon lies under 5 eV.", "The absorption of a small sphere of it in water has no strong, clear peak between 0.5 and 5 eV, but rises to 45 μm² per μm³ by 5 eV. The sphere's plasmon needs ε₁ near −3.5 and a small ε₂.", "From 0.3 eV, the lowest energy that is looked at, to 1.63 eV, ε₁ is negative for one polarisation and positive for another, and that is the widest of several such stretches. But to count as hyperbolic it has to be larger in size than ε₂ in both, and no such range is 0.05 eV wide. Within that stretch it comes nearest at 0.38 eV, where ε is −99 + 108i across c and 29 + 31i along c."]}, "run_times": {"this_property": ["r²SCAN single point with independent-particle optics (11 atoms, 324 k-points, 162-point k-mesh for the optics, 154 bands, k·p interpolation between the k-points): 1.7 min on 4 vCPUs (AMD EPYC)."]}}